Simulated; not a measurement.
{"formula": "InWO4F", "space_group": "C2/m", "property": "band gap", "method": {"name": "HSE06, without phonons or spin–orbit coupling, but for the values that name the coupling", "program": "dft"}, "notes": ["The change that spin–orbit coupling makes to the gap is from HSE06 made self-consistent with it.", "Coordinates of k are in the reciprocal axes of the conventional cell."], "values": {"band_gap_eV": 6.12, "gap_type": "indirect, but nearly direct", "valence_top_at": "Γ", "conduction_bottom_at": "zone-boundary point k = (0, 0, 0.5)", "least_direct_gap_eV": 6.15, "least_direct_gap_at": "zone-boundary point k = (0, 0, 0.5)", "band_gap_with_spin_orbit_eV": 6.11, "least_direct_gap_with_spin_orbit_eV": 6.13}, "structure": {"cell": {"a": 9.167, "b": 7.122, "c": 8.353, "beta": 118.08}, "sites": [["In", "4i", 0.1784, 0, 0.1911], ["W", "4i", 0.3625, 0, 0.7041], ["O", "4i", 0.2254, 0, 0.4672], ["O", "4i", 0.4315, 0, 0.2611], ["O", "8j", 0.1724, 0.2976, 0.1953], ["F", "4i", 0.0816, 0, 0.9074]], "relaxed_in": "r²SCAN", "starting_structure": "a calculated one from the Alexandria database"}, "ground_state": {"method": "r²SCAN", "program": "dft", "energy_above_hull_meV_per_atom": 29, "band_gap_eV": 5.03, "band_gap_with_spin_orbit_eV": 5.01, "magnetic_order": "none"}, "notes_on_the_results": {"on_the_method": {"known_error": "In our tests on 35 oxides of early transition metals to which it gave over 4 eV, HSE06's gap was always wider than the measured one, mostly an edge of absorption, by 1.0 eV on average."}}, "run_times": {"this_property": ["HSE06 single point with band energies, 2 runs (14 atoms): 12 s (16 k-points, bands at 1 k-point) and 15 s (30 k-points, bands at 5 k-points) on 16 vCPUs (AMD EPYC).", "HSE06+SOC single point with band energies (14 atoms, 16 k-points, bands at 1 k-point): 45 s on 16 vCPUs (AMD EPYC).", "Together these used 19 vCPU-minutes."]}}